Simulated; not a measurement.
{"formula": "WPt2", "space_group": "Immm", "property": "electron–phonon coupling and superconductivity", "method": {"name": "Harmonic phonons and their coupling to the electrons by linear response in PBEsol, with spin–orbit coupling, and then the isotropic Eliashberg equations, with an assumed μ* of 0.13, the conventional value (arXiv:cond-mat/9604124), which we take at the phonons' root mean square energy", "program": "dft", "known_error": "In our tests on 11 heavy superconductors it gave 0.4 to 3.4 times the measured transition temperatures, and typically 0.8 times."}, "notes": ["The mesh of phonons stands for a supercell 11 Å wide. The electrons' smearing of 0.4 eV, with which the phonons were calculated, can hide a weak charge-density wave. For the sums over the Fermi surface, the phonons and their coupling were interpolated onto a much denser mesh.", "Our own script gets the gap at 0 K, which is Δ and not 2Δ, from the isotropic transition by Mitrović's fit, the coherence length from that gap, and the penetration depth from λ and the plasma energy, as means over directions for a crystal without defects.", "It's in PBEsol since we don't run r²SCAN's linear response with spin–orbit coupling."], "caution": "Some of these results are doubtful; see the notes after them.", "structure": {"cell": {"a": 2.773, "b": 3.954, "c": 8.3}, "sites": [["W", "2a", 0, 0, 0], ["Pt", "4i", 0, 0, 0.3369]], "relaxed_in": "r²SCAN", "starting_structure": "a calculated one from the Materials Project"}, "values": {"electron_phonon_coupling_lambda": 0.43, "lambda_by_the_element_that_moves": {"W": 0.16, "Pt": 0.27}, "three_lowest_branches_share_of_lambda_percent": 42, "most_strongly_coupled_share_of_the_zone_that_gives_half_of_lambda_percent": 40, "superconducting_temperature_K": 0.48, "superconducting_temperature_at_other_mu_star_K": {"0.10": 1.0, "0.16": 0.18}, "superconducting_temperature_anisotropic_K": 0.79, "superconducting_temperature_by_mcmillans_formula_K": 0.54, "superconducting_temperature_by_allen_and_dynes_formula_K": 0.54, "superconducting_gap_meV": 0.074, "london_penetration_depth_nm": 41, "coherence_length_nm": 1100, "sommerfeld_coefficient_with_phonon_enhancement_mJ_per_K2_per_mol_of_formula_units": 5.8, "states_of_both_spins_at_fermi_level_per_eV_per_atom": 0.58, "plasma_energy_eV": 5.7, "root_mean_square_fermi_speed_1e6_m_per_s": 0.57, "coupling_weighted_logarithmic_mean_phonon_energy_meV": 16, "coupling_weighted_root_mean_square_phonon_energy_meV": 16, "lambda_times_mean_square_phonon_energy_meV2": 120, "phonon_energy_below_which_half_of_lambda_lies_meV": 16, "highest_phonon_energy_meV": 25}, "ground_state": {"method": "r²SCAN", "program": "dft", "energy_above_hull_meV_per_atom": 0, "magnetic_order": "none"}, "notes_on_the_results": {"notes": ["The values aren't for the structure given, but for the one to which it relaxes again in PBEsol without spin–orbit coupling, where its volume is 1.3% smaller.", "The anisotropic transition temperature is from equations that let the gap vary over the Fermi surface, and follow the density of states away from the Fermi level. At a quarter of that temperature, the middle 90% of the states at the Fermi level have gaps of 0.062 to 0.166 meV, a spread of 101% of their mean. With a transition under 1 K, that spread is unsure, and isn't among the values.", "With an eighth of the points on the mesh for the Fermi surface, λ comes out within 1%, and the transition within 0.1 K. The full mesh's density of states is within 3% of the converged one. The phonons' own mesh wasn't refined. At q = (0, 0.5, 0.5) and q = (0.5, 0, 0.5) in the reciprocal axes of the cell that is given, where a distortion would double the primitive cell, the phonons are merely interpolated, so an instability there could be missed."]}, "run_times": {"this_property": ["PBEsol single point (3 atoms, 192 k-points): 4 s on 4 vCPUs (AMD EPYC).", "PBEsol relaxation (3 atoms, 960 k-points, 6 steps): 9 s on 4 vCPUs (AMD EPYC).", "PBEsol relaxation (3 atoms, 4,608 k-points, 4 steps): 9 s on 16 vCPUs (AMD EPYC).", "PBEsol+SOC DFPT electron–phonon coupling with its ground state, Boltzmann resistivity and Eliashberg equations (3 atoms, 864 k-points, 32-point q-mesh, 16,384-point fine k- and q-mesh): 2.5 h on 60 vCPUs (Intel Xeon).", "Together these used 152 vCPU-hours."]}}